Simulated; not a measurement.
{"material": "amorphous SiO₂/largely crystalline HfO₂ with an oxide layer of 50% Nb and 50% Tb", "family": "dipole layers between amorphous silica and largely crystalline hafnia", "design": {"dopant": "Nb", "codopant": "Tb", "share": 50}, "added_cations_1e14_per_cm2": {"Nb": 3.63, "Tb": 3.63}, "method": "Learned potentials made this structure. NEP89 quenched the two films, and PET-MAD relaxed them, and then, with every mass set to 25 u, melted the middle of the stack at 5000 K, held it at 3200 K for 4.5 ps, cooled it to 1400 K in 9 ps and then to 100 K, and relaxed it. r²SCAN in our DFT code at 500 eV (PAW, Γ point, dipole correction) then relaxed it for up to 12 steps, towards 0.12 eV/Å. Atoms tagged 0 stayed where the potentials put them, and those tagged 2 moved as one body. The undoped stacks' and crystalline oxides' values were calculated beforehand in our DFT code, with the same PAW files. A threshold shift is the vacuum step of a blank, which is the same stack with a layer of HfO₂, less this stack's. The learned potential is poor for open 4f shells, so it melted Y in place of Tb, and only the DFT relaxation tells the two apart. There Tb is trivalent, with its 4f electrons held in the core, so their levels are left out of the gap.", "check_against_measurements": "This method missed its check: for six elements, differences between mean shifts were 0.32 V off, where 0.25 was allowed and predicting no change gives 0.44. That supports a large change's direction, and not its size. The other quantities are unchecked. No measured shift was compared for Nb. No measured shift was compared for Tb.", "limits": "There is no silicon channel, gate metal or fixed charge, and the layer was put at the interface by hand. The potentials have no explicit long-range electrostatics. PET-MAD's energies favour large dipoles more than r²SCAN's do, so it probably exaggerates differences between layers. The slab's free faces can set its gap. The melt's height is fixed by an assumed volume for each oxide, which the added thickness mostly repeats.", "note": "This is one small glass. Its step scatters from glass to glass by 0.6 to 1.2 V, depending on the layer, so only the mean of many is a prediction. A state's shares are as our DFT code divides it among the atoms, and another division would give other shares.", "caution": "Some of these results are doubtful; see the notes after them.", "zero_of_the_shifts": "The blank only adds HfO₂ to HfO₂, which should shift nothing, yet its vacuum step lies 0.26 ± 0.05 V from that of the stack with no layer, for an unknown cause. So the zero of these shifts is unsure by about that much, and those from the blank were mostly more negative than the measured ones. This layer's mean shift is negative from the blank and positive from the stack with no layer, so the calculation doesn't show which way it moves a threshold.", "threshold_shift_of_all_cells_V": {"mean": -0.138, "standard_error": 0.072, "cells": 128, "mean_from_the_stack_with_no_layer": 0.127}, "r2SCAN": {"vacuum_step_hafnia_less_silica_eV": -0.954, "slab_gap_eV": 3.212, "highest_filled_state_shares": {"O": 0.95, "Si": 0.0, "Hf": 0.05, "Nb": 0.0, "Tb": 0.0}, "lowest_empty_state_shares": {"O": 0.32, "Si": 0.0, "Hf": 0.03, "Nb": 0.64, "Tb": 0.01}, "threshold_shift_V": -0.384, "largest_force_left_eV_per_angstrom": 0.06, "dopants": {"Nb": {"effective_coordination_number": 4.69, "oxygen_bond_angstrom": 1.924, "share_of_its_oxygens_on_Si": 0.05, "share_of_its_oxygens_on_Hf": 0.68}, "Tb": {"effective_coordination_number": 5.22, "oxygen_bond_angstrom": 2.26, "share_of_its_oxygens_on_Si": 0.18, "share_of_its_oxygens_on_Hf": 0.65}}, "Si_O_Si_bridges": 45, "oxygens_on_one_Si": 6, "O_O_bonds": 0}, "structure_from_the_learned_potentials": {"cell_angstrom": [10.5, 10.5, 30.0], "elements": "O Si O O O O Si O O O Si O O O Si O O Si O Si O Si O O O Si O Si Si O Si Si O O O O Si O O O O O Si O O O O O Si Si Si Si O O O O O O O O Si O O Si Si Si O O Si O Si O Hf O O O Hf Hf Hf O O O Hf Hf O O O Hf Hf O O Hf O O O O Hf O O Hf Hf Hf O O O O O O Hf O Hf O O O O O Hf O Hf Hf O Hf O Hf O O O O O O Hf O Hf O O O O O Hf Hf O O O O O Nb O O O O Tb O O Tb Nb Nb Tb Nb O O O O O O O O O Tb", "tags": "101011110110010110111010100010111101110000100001001010100100000101101100222222211122122112121111122112221122211121212121212121212211221212111211111111111111111111111111", "positions_angstrom": [[7.418, 2.145, 13.822], [9.276, 6.598, 8.99], [1.35, 10.274, 10.558], [2.996, 5.014, 5.273], [8.025, 2.299, 11.214], [8.532, 8.505, 12.424], [10.307, 4.871, 12.59], [10.132, 0.116, 12.652], [1.563, 6.036, 7.004], [8.624, 6.496, 10.47], [0.007, 0.519, 11.134], [9.256, 2.443, 7.557], [2.486, 1.594, 8.997], [5.113, 0.938, 13.398], [8.118, 1.306, 7.446], [9.145, 0.171, 10.298], [4.173, 5.235, 12.422], [5.619, 5.34, 8.544], [3.803, 0.717, 11.204], [2.784, 0.337, 10.007], [9.27, 3.72, 13.078], [3.418, 9.474, 7.527], [3.008, 0.705, 14.921], [8.483, 7.932, 8.472], [4.702, 9.086, 12.587], [4.455, 5.193, 5.976], [5.246, 6.572, 5.613], [1.819, 4.564, 6.34], [5.06, 0.019, 11.981], [4.248, 5.209, 7.634], [3.992, 1.837, 14.247], [0.917, 3.476, 10.412], [1.388, 4.843, 13.139], [10.484, 4.665, 10.998], [0.328, 7.123, 8.936], [6.705, 6.571, 12.214], [9.308, 9.484, 13.496], [2.426, 3.806, 10.964], [0.644, 3.569, 8.844], [4.739, 2.2, 7.69], [10.146, 8.079, 6.562], [4.772, 8.794, 6.951], [8.299, 6.961, 11.993], [6.522, 4.073, 8.025], [7.016, 1.912, 6.412], [3.622, 9.763, 9.13], [6.17, 6.789, 8.072], [6.459, 0.18, 11.151], [5.922, 2.996, 6.934], [5.887, 7.631, 6.698], [7.699, 0.948, 10.397], [8.675, 8.676, 7.046], [4.918, 2.399, 15.457], [8.685, 10.321, 7.095], [0.422, 2.081, 11.057], [0.257, 4.085, 6.237], [2.465, 3.141, 6.862], [9.471, 6.224, 12.892], [2.119, 8.528, 7.38], [7.323, 1.287, 8.861], [10.026, 3.853, 7.691], [3.101, 0.407, 6.794], [5.366, 3.873, 5.674], [5.715, 5.322, 11.77], [0.922, 7.451, 7.443], [7.833, 3.077, 12.624], [6.57, 4.065, 12.312], [9.201, 5.213, 8.091], [2.827, 4.258, 12.485], [5.484, 5.31, 10.153], [3.167, 1.871, 7.542], [7.318, 8.254, 6.208], [9.806, 2.405, 23.198], [8.451, 9.409, 24.658], [3.2, 5.905, 24.668], [8.45, 5.905, 24.659], [9.818, 5.904, 23.191], [7.149, 4.153, 24.297], [9.818, 9.406, 23.189], [9.496, 5.828, 20.97], [3.248, 2.948, 13.357], [4.078, 8.066, 18.916], [1.904, 7.655, 24.298], [7.155, 7.656, 24.289], [1.592, 5.97, 20.816], [8.392, 0.669, 22.708], [6.001, 2.407, 24.726], [0.328, 2.183, 19.34], [8.029, 7.649, 20.611], [3.142, 4.148, 22.717], [4.414, 2.382, 20.952], [1.896, 0.657, 24.305], [0.824, 4.23, 19.009], [5.444, 10.061, 15.944], [7.062, 2.488, 20.83], [6.964, 5.956, 20.696], [5.611, 9.407, 19.504], [0.748, 2.405, 24.727], [5.671, 4.153, 22.913], [6.84, 0.884, 15.191], [2.787, 4.439, 20.497], [4.566, 5.906, 23.195], [0.422, 4.153, 22.915], [6.01, 5.91, 24.718], [0.04, 8.737, 14.302], [9.706, 2.25, 21.082], [3.154, 7.658, 22.713], [5.67, 0.659, 22.913], [4.554, 2.407, 23.204], [1.6, 7.679, 19.022], [2.905, 0.608, 20.64], [4.112, 5.899, 21.033], [6.011, 9.404, 24.719], [2.512, 8.075, 15.903], [5.681, 7.657, 22.901], [9.594, 0.519, 19.098], [7.149, 0.658, 24.296], [7.7, 1.998, 16.608], [4.565, 9.407, 23.197], [0.314, 9.406, 19.406], [3.192, 2.408, 24.686], [2.951, 7.657, 20.649], [8.393, 4.146, 22.709], [7.987, 4.337, 20.409], [0.759, 5.909, 24.722], [4.31, 9.365, 21.106], [3.2, 9.408, 24.669], [1.936, 2.474, 20.604], [0.422, 0.66, 22.914], [3.141, 0.669, 22.718], [3.2, 6.97, 17.483], [3.112, 5.119, 18.431], [1.897, 4.152, 24.304], [8.442, 2.407, 24.677], [1.77, 9.405, 20.905], [0.433, 7.656, 22.904], [6.72, 0.669, 19.104], [8.406, 7.658, 22.704], [8.254, 0.697, 20.622], [0.136, 6.158, 19.294], [9.556, 9.457, 21.088], [0.758, 9.403, 24.72], [7.113, 4.744, 16.292], [9.488, 7.823, 19.155], [6.856, 8.016, 18.855], [8.432, 3.661, 17.127], [8.958, 3.018, 18.837], [0.306, 9.338, 17.216], [1.414, 2.408, 17.34], [4.988, 6.525, 16.72], [4.024, 9.193, 14.64], [0.933, 6.258, 17.096], [8.678, 5.408, 18.424], [7.323, 6.771, 17.193], [1.394, 4.271, 16.989], [0.292, 7.997, 16.037], [4.951, 4.258, 16.784], [5.614, 2.226, 19.459], [9.083, 7.368, 16.122], [4.25, 0.443, 19.089], [7.012, 9.434, 20.959], [6.425, 3.828, 18.751], [2.815, 4.476, 15.895], [4.247, 2.68, 18.115], [10.08, 4.005, 16.258], [8.206, 10.077, 14.523], [1.655, 0.51, 18.974], [3.129, 1.047, 17.217]]}, "structure_after_r2SCAN": {"cell_angstrom": [10.5, 10.5, 30.0], "elements": "O Si O O O O Si O O O Si O O O Si O O Si O Si O Si O O O Si O Si Si O Si Si O O O O Si O O O O O Si O O O O O Si Si Si Si O O O O O O O O Si O O Si Si Si O O Si O Si O Hf O O O Hf Hf Hf O O O Hf Hf O O O Hf Hf O O Hf O O O O Hf O O Hf Hf Hf O O O O O O Hf O Hf O O O O O Hf O Hf Hf O Hf O Hf O O O O O O Hf O Hf O O O O O Hf Hf O O O O O Nb O O O O Tb O O Tb Nb Nb Tb Nb O O O O O O O O O Tb", "tags": "101011110110010110111010100010111101110000100001001010100100000101101100222222211122122112121111122112221122211121212121212121212211221212111211111111111111111111111111", "positions_angstrom": [[7.504, 2.107, 13.731], [9.276, 6.598, 8.99], [1.431, 10.322, 10.651], [2.996, 5.014, 5.273], [8.095, 2.363, 11.146], [8.582, 8.532, 12.374], [10.365, 4.9, 12.572], [10.084, 0.222, 12.632], [1.563, 6.036, 7.004], [8.628, 6.486, 10.464], [0.073, 0.597, 11.143], [9.256, 2.443, 7.557], [2.486, 1.594, 8.997], [5.228, 0.892, 13.3], [8.118, 1.306, 7.446], [9.264, 0.259, 10.222], [4.228, 5.268, 12.414], [5.619, 5.34, 8.544], [3.936, 0.775, 11.125], [2.835, 0.363, 10.015], [9.316, 3.757, 13.046], [3.418, 9.474, 7.527], [3.09, 0.682, 14.72], [8.483, 7.932, 8.472], [4.784, 9.064, 12.408], [4.455, 5.193, 5.976], [5.246, 6.572, 5.613], [1.819, 4.564, 6.34], [5.173, 0.01, 11.872], [4.248, 5.209, 7.634], [4.085, 1.814, 14.091], [0.968, 3.532, 10.401], [1.453, 4.843, 13.108], [10.542, 4.727, 10.978], [0.328, 7.123, 8.936], [6.756, 6.581, 12.229], [9.358, 9.509, 13.448], [2.488, 3.883, 10.897], [0.644, 3.569, 8.844], [4.739, 2.2, 7.69], [10.146, 8.079, 6.562], [4.772, 8.794, 6.951], [8.345, 6.98, 11.983], [6.522, 4.073, 8.025], [7.016, 1.912, 6.412], [3.622, 9.763, 9.13], [6.17, 6.789, 8.072], [6.603, 0.166, 11.12], [5.922, 2.996, 6.934], [5.887, 7.631, 6.698], [7.797, 0.985, 10.37], [8.675, 8.676, 7.046], [5.007, 2.368, 15.308], [8.685, 10.321, 7.095], [0.506, 2.152, 11.096], [0.257, 4.085, 6.237], [2.465, 3.141, 6.862], [9.532, 6.258, 12.871], [2.119, 8.528, 7.38], [7.323, 1.287, 8.861], [10.026, 3.853, 7.691], [3.101, 0.407, 6.794], [5.366, 3.873, 5.674], [5.766, 5.338, 11.767], [0.922, 7.451, 7.443], [7.896, 3.1, 12.576], [6.617, 4.077, 12.302], [9.201, 5.213, 8.091], [2.892, 4.282, 12.433], [5.516, 5.32, 10.153], [3.167, 1.871, 7.542], [7.318, 8.254, 6.208], [10.012, 2.34, 22.99], [8.658, 9.344, 24.45], [3.407, 5.84, 24.46], [8.657, 5.839, 24.452], [10.025, 5.839, 22.983], [7.356, 4.087, 24.089], [10.025, 9.341, 22.981], [9.698, 5.749, 20.75], [3.345, 2.925, 13.205], [4.256, 8.029, 18.71], [2.11, 7.589, 24.09], [7.362, 7.59, 24.081], [1.789, 5.924, 20.604], [8.599, 0.604, 22.5], [6.208, 2.342, 24.518], [0.546, 2.138, 19.13], [8.222, 7.574, 20.413], [3.349, 4.082, 22.509], [4.633, 2.308, 20.763], [2.103, 0.592, 24.097], [1.064, 4.187, 18.808], [5.437, 10.145, 15.917], [7.281, 2.418, 20.64], [7.161, 5.888, 20.537], [5.821, 9.346, 19.317], [0.955, 2.34, 24.52], [5.878, 4.088, 22.705], [6.913, 0.896, 15.131], [2.975, 4.389, 20.296], [4.773, 5.84, 22.988], [0.629, 4.087, 22.707], [6.217, 5.845, 24.51], [0.158, 8.784, 14.14], [9.927, 2.179, 20.874], [3.361, 7.592, 22.506], [5.877, 0.594, 22.705], [4.761, 2.341, 22.997], [1.789, 7.618, 18.816], [3.111, 0.553, 20.441], [4.304, 5.836, 20.808], [6.218, 9.338, 24.511], [2.653, 8.054, 15.708], [5.888, 7.592, 22.694], [9.804, 0.478, 18.888], [7.356, 0.593, 24.089], [7.785, 2.002, 16.505], [4.772, 9.342, 22.989], [0.513, 9.353, 19.204], [3.399, 2.343, 24.478], [3.144, 7.603, 20.447], [8.6, 4.081, 22.501], [8.18, 4.274, 20.225], [0.966, 5.844, 24.514], [4.514, 9.3, 20.903], [3.406, 9.343, 24.462], [2.147, 2.418, 20.4], [0.629, 0.594, 22.706], [3.348, 0.604, 22.511], [3.372, 6.941, 17.283], [3.32, 5.081, 18.176], [2.104, 4.087, 24.096], [8.649, 2.342, 24.469], [1.972, 9.349, 20.698], [0.64, 7.591, 22.697], [6.941, 0.601, 18.911], [8.612, 7.592, 22.496], [8.47, 0.63, 20.418], [0.326, 6.099, 19.076], [9.763, 9.404, 20.878], [0.965, 9.337, 24.513], [7.297, 4.721, 16.094], [9.68, 7.764, 18.964], [7.038, 7.928, 18.68], [8.627, 3.663, 16.95], [9.197, 3.014, 18.648], [0.465, 9.282, 17.035], [1.637, 2.367, 17.126], [5.146, 6.535, 16.488], [4.135, 9.183, 14.481], [1.135, 6.205, 16.882], [8.846, 5.379, 18.2], [7.511, 6.763, 16.947], [1.618, 4.218, 16.779], [0.486, 7.969, 15.835], [5.144, 4.246, 16.635], [5.834, 2.16, 19.275], [9.305, 7.282, 15.895], [4.483, 0.402, 18.915], [7.216, 9.369, 20.769], [6.636, 3.782, 18.586], [3.017, 4.437, 15.662], [4.447, 2.649, 17.966], [10.266, 3.955, 16.077], [8.248, 10.026, 14.511], [1.874, 0.458, 18.766], [3.391, 0.987, 17.022]]}, "notes_on_the_results": {"known_limit": "Where our DFT code holds a lanthanide's 4f shell in the core, it uses pslibrary's PAW files with an added f projector. That projector was set by agreement with VASP, so a repeat in VASP isn't wholly independent. "}, "run_times": ["melt and quench of 2 cells with the learned potential PET-MAD, 64 runs (168 atoms): 2,110 to 5,756 s each on 4 vCPUs (AMD EPYC, Intel Xeon).", "r²SCAN relaxation in our DFT code, 128 runs (168 atoms): 141 to 1,227 s each on 16 vCPUs (AMD EPYC, Intel Xeon).", "HSE06 single point in our DFT code, 4 runs (168 atoms): 643 to 1,823 s each on 16 vCPUs (AMD EPYC, Intel Xeon)."]}